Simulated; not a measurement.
{"material": "amorphous Al₄₃Ti₃₆Hf₂₁ oxide", "nominal_atomic_percent": {"Al": 15.44, "Hf": 7.54, "O": 64.09, "Ti": 12.93}, "how_its_cells_were_made": "The learned potential PET-MAD-S 1.6 cooled 6 melts of about 101 atoms (starting temperature 3200 to 4400 K) at 71 to 210 K/ps, with its pressure corrected to DFT's, to 45% of their starting temperature, and then to 300 K in a few ps. VASP, in r²SCAN+rVV10 without spin, then relaxed each glass's atoms and volume at 0 K. Springs kept the hot anions from pairing. So fast a quench leaves more disorder than a real glass has, and the composition may really crystallise or unmix.", "cell": "Number 1 of 6. One cell's values scatter about the glass's.", "atoms_in_the_cell": {"Al": 16, "Hf": 8, "O": 66, "Ti": 13}, "structure": {"method": "A learned potential's quench, last relaxed in r²SCAN+rVV10 by our DFT code.", "cubic_cell_side_angstrom": 10.351, "positions_angstrom": {"Al": [[10.32, 2.74, 10.22], [1.98, 5.71, 6.67], [6.1, 9.29, 1.59], [7.15, 0.51, 6.79], [2.54, 3.28, 1.68], [3.11, 4.15, 4.76], [9.73, 0.55, 8.86], [7.65, 1.11, 0.97], [6.49, 3.68, 5.06], [2.73, 6.43, 2.58], [5.26, 1.95, 2.86], [7.48, 4.13, 10.03], [1.0, 8.47, 9.95], [9.93, 4.96, 4.93], [9.88, 7.74, 3.19], [2.44, 1.33, 4.18]], "Hf": [[8.3, 7.9, 10.17], [4.59, 7.44, 9.95], [5.16, 5.14, 7.54], [1.78, 9.27, 6.89], [4.5, 1.84, 6.62], [9.76, 5.5, 8.63], [0.25, 0.67, 2.13], [10.12, 5.53, 1.49]], "O": [[6.36, 7.74, 0.49], [8.33, 5.77, 10.11], [7.71, 9.68, 0.81], [1.38, 4.97, 5.17], [2.56, 7.72, 0.3], [4.43, 9.34, 0.72], [5.8, 4.64, 0.18], [9.29, 6.67, 4.47], [6.49, 5.93, 3.0], [0.35, 6.81, 9.96], [4.35, 0.97, 4.03], [0.4, 4.44, 10.25], [6.67, 2.29, 6.38], [4.19, 6.3, 1.34], [0.55, 1.28, 4.18], [1.84, 7.37, 7.02], [7.18, 7.78, 5.7], [0.91, 9.4, 1.11], [1.94, 9.52, 8.9], [1.96, 5.05, 1.58], [6.15, 5.38, 5.64], [1.0, 2.38, 1.3], [3.2, 8.2, 3.08], [0.97, 6.88, 2.72], [2.56, 2.44, 5.82], [9.76, 9.22, 9.33], [9.56, 5.56, 6.6], [4.53, 3.3, 8.13], [0.37, 0.5, 6.83], [6.78, 2.38, 10.31], [3.63, 1.36, 0.1], [5.43, 10.26, 6.13], [9.0, 3.49, 9.03], [9.04, 7.31, 1.68], [8.15, 0.35, 5.34], [2.57, 2.99, 3.44], [8.47, 3.94, 1.33], [2.65, 9.94, 5.17], [3.58, 5.17, 6.3], [4.38, 8.83, 8.38], [8.76, 7.26, 8.12], [8.39, 1.28, 7.9], [6.53, 3.16, 3.32], [7.06, 4.31, 8.03], [3.84, 5.38, 3.57], [4.67, 7.84, 5.54], [0.75, 1.82, 8.91], [3.04, 3.68, 10.21], [5.76, 8.73, 3.32], [9.33, 1.25, 0.19], [5.24, 1.06, 8.58], [9.82, 9.45, 3.41], [4.75, 3.28, 5.18], [8.67, 1.55, 2.54], [10.1, 3.05, 6.64], [6.11, 0.76, 1.93], [7.14, 9.39, 7.83], [10.18, 8.71, 6.0], [2.94, 0.82, 7.53], [9.98, 4.38, 3.22], [2.31, 0.41, 2.57], [4.46, 3.13, 1.78], [1.4, 4.88, 8.13], [8.31, 3.83, 5.02], [5.91, 6.91, 8.22], [3.71, 5.89, 8.92]], "Ti": [[8.46, 3.27, 3.03], [6.02, 6.86, 4.51], [3.72, 0.13, 9.12], [2.77, 9.2, 1.66], [5.82, 8.45, 7.17], [2.26, 5.22, 9.88], [5.26, 5.0, 1.97], [9.81, 0.01, 5.07], [4.43, 9.4, 4.51], [8.29, 3.06, 7.26], [8.92, 7.36, 6.28], [1.2, 2.15, 7.13], [4.89, 2.62, 9.93]]}}, "density": {"method": "The volume that VASP's r²SCAN+rVV10 gave after the learned potential's quench.", "known_error": "It was 4% from the measured density (root mean square) in 45 oxide glasses and dense films.", "g_per_cm3": 5.3}, "thermal_conductivity": {"method": "Calculated by the harmonic theory of Allen and Feldman, in r²SCAN+rVV10 without spin, by our plane-wave PAW DFT code. That relaxed the cell's atoms again at its volume, to 0.003 eV/Å, and found its force constants by perturbation theory, at 500 eV and Γ. They were interpolated to 4×4×4 wavevectors, with the long-ranged forces of the Born charges. A mode's diffusivity sums its couplings to the others by the heat flux, and we gave that sum's delta function a Gaussian's standard deviation of 1.3 meV, which is four spacings of the lower half of the modes. The modes have Bose–Einstein statistics, and the structure is frozen at every temperature. Anharmonicity, the long free paths of sound waves, any electrons' heat and a film's interfaces are left out.", "known_error": "It usually reads low, and it failed its check on films. For about 55 bulk oxide glasses at room temperature, it gave a median 0.8 of the measured value, and 0.65 to 1.1 for eight in ten. About a quarter of those were measured as diffusivities, which we multiplied by our own heat capacities. For 19 oxide and nitride films the median was 0.8 too, but that range was 0.5 to 1.6, and it predicted the changes between one laboratory's films no better than assuming none. In–Zn and In–Ga–Zn oxides read 0.45 to 0.75, and no oxide of Hf or Zr could be checked. Other temperatures are nearly unchecked, and the cold values can be much lower still, as Si₃N₄'s was at 100 K.", "cautions": ["Some of these results are doubtful; see the notes after them."], "at_300_k_w_per_m_k": 1.09, "along_x_y_and_z_at_300_k_w_per_m_k": [1.07, 1.12, 1.08], "by_temperature_w_per_m_k": {"100 K": 0.441, "150 K": 0.671, "200 K": 0.853, "250 K": 0.99, "300 K": 1.09, "400 K": 1.22, "500 K": 1.29, "600 K": 1.34}, "notes_on_the_results": {"cautions": ["In this cell, some interpolated modes away from Γ are imaginary, and are left out."]}}, "dielectric_response": {"method": "Perturbation theory in r²SCAN+rVV10 by our DFT code, on a shifted 2×2×2 mesh, with the ions' part from the harmonic modes at Γ. One soft mode can dominate that part in a cell.", "known_error": "These weren't themselves checked against measurements. In 356 oxide cells both constants were a median 2% above those of a method in VASP, whose static constant erred by about 25% against measured oxides. That one was 1.6 to 1.8 times too high for five of nine films with much La or Zr, and only 0.4 to 0.6 of the four highest measured constants, those of Nb₂O₅, SrTa₂O₆, LaLuO₃ and a bismuth borate.", "electronic_dielectric_constant": 4.29, "static_dielectric_constant": 18.9, "mean_born_charges_e": {"Al": 3.13, "Hf": 4.91, "O": -2.26, "Ti": 4.6}}, "notes_on_the_results": {"remarks": ["1 of the 6 melts showed Bragg peaks at first, and ended amorphous only when cooled again, faster."]}, "run_times": ["r²SCAN+rVV10 relaxation, perturbation theory with a field and Allen–Feldman sums in our DFT code (103 atoms): 535 s on 16 vCPUs (AMD EPYC)."]}